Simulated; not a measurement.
{"title": "Selective deposition: binding and first reactions of Si(nPr)Cl₃ [trichloro(propyl)silane] on methylated amorphous SiO₂ (a model of SiOCH), with 2.8 Si–CH₃ and 1.4 OH per nm²", "notation": "A star marks what is bound to the surface. nPr is propyl.", "series": [{"series": "Selective deposition: Si(nPr)Cl₃ [trichloro(propyl)silane] on each surface", "what_changes": "the surface"}, {"series": "Selective deposition: each inhibitor on methylated amorphous SiO₂ (a model of SiOCH), with 2.8 Si–CH₃ and 1.4 OH per nm²", "what_changes": "the inhibitor"}], "method": {"slab": "The slab was cut from a glass that the learned potential PET-MAD-S 1.6 quenched from the melt, and that r²SCAN+rVV10 relaxed to zero stress. Its lower part is held, and the cut bonds there are capped with H or OH. That potential chose which silanols to condense, and CH₃ then took the place of four of the six OH that were left. One OH lies in the open, and the other is sheltered, on a Si that also bears a CH₃. r²SCAN+rVV10 relaxed that, and found none of a learned potential's annealed forms lower. For this record DFT relaxed all but the 34 held atoms of the slab's 109 (Si₂₉C₄H₂₀O₅₆), in a periodic cell of 12.05 by 12.04 Å at 91° (1.45 nm²) that is 32.5 Å high.", "dft": "Plane-wave PAW DFT, with a cutoff of 540 eV (around which the plane waves fade out), the Γ point alone, Gaussian smearing of 0.01 eV and a dipole correction. Each gas is one molecule in a box, at the same cutoff. Structures were converged on r²SCAN+rVV10's own forces, to 0.03 eV/Å unless a doubt says otherwise, by our optimiser, in which a learned potential only chooses the next point. Each energy is then a single point with a search for lower electronic states, magnetic ones included. The values in HSE06-D3(BJ), optB88-vdW, rev-vdW-DF2 and ωB97M-V are such single points on r²SCAN+rVV10's structures, and not those methods' own minima or saddles.", "search_for_poses": "Poses of the whole molecule were proposed by the learned potential PET-MAD-S 1.6.0 and another learned potential, from 240 starts and by brief heating. DFT relaxed 6 of the lowest. The bound state is the lowest that stayed whole, of those and of the reactions' own starts, and a lower one may exist.", "search_for_reactions": "The sorts of reaction were chosen by rule, from the molecule's groups and the face's sites. Each was searched with the potential PET-MAD (PET-MAD-S 1.6, learned from r²SCAN without spin), with D3(BJ) added, from many docked starts at a few sites of each kind and from the lowest poses, by climbing from half-made bonds and by driving them. A second search with a learned potential proposed further paths. DFT followed the likeliest paths of the likeliest sorts, going by their tops and by how firmly their products are held. A product is its own path's, and a lower one may lie at another site. A saddle has a negative curvature in DFT, and was followed down on both sides. No barrier was searched for between the gas, the bound state and a path's own start. A lower path, or another reaction altogether, may exist.", "warnings": "The optimiser's points go through the program's interface for dynamics, which can warn of a trajectory's energy whenever the search jumps to an unrelated structure. A real change of electronic state at a given structure shows against its single point, and is then listed as a doubt.", "states": "All of these are r²SCAN+rVV10's, unless a key names another method. An atom's number is its place in the cell, and a bonded neighbour is any atom within about 1.3 times the sum of the covalent radii, which at a saddle can be a mere contact. Energies count from the surface before the step, with any arriving gas far away. An imaginary wavenumber is from DFT's curvature along a direction that the optimiser's model gave, so its size is a lower limit. A slab's gap and edges are those of the whole thin slab at its k-points, surface states and underside included, so they aren't the material's own. Where a molecule has no bound empty level, its LUMO is a state of its box. The dipole is the whole cell's, and is positive where its positive end is on top. Lists of vibrations hold the other atoms still, and so can give a smaller imaginary one. Positions are those of the molecule and the atoms that hold it, with the vacuum along +z."}, "known_errors": ["This method's transition states missed our check against measurements: r²SCAN+rVV10 put 18 of 19, mostly of small molecules on silicon and metals, lower against the gas than experiments do, and was off by 0.38 eV on average (76% of their mean size, or 3.7 decades in a rate at 250 °C), and rev-vdW-DF2 by 0.30 eV (59%). A second check judged r²SCAN+rVV10's mean errors by pass marks that we fixed beforehand. Its measurements are mostly of small molecules, and its desorptions mostly of weakly bound ones, near 200 K. The 55 free-energy barriers to desorption from metals were 22% off, mostly too high, which passes, but is no better than guessing one value for all (rev-vdW-DF2 was 30% off, mostly too low, and misses). Without Au and Ag r²SCAN+rVV10's error is 32%, which would miss. The 31 on bare oxides and graphite were 18% off, which passes (rev-vdW-DF2 was 29% off, and misses). The 20 prefactors of desorption were 1.5 decades off, mostly too high, which only just passes, but is no better than guessing one value for all. The 16 free-energy barriers to a first reaction on metals were 26% off, mostly too low, which misses (rev-vdW-DF2 was 26% off, mostly too low, and misses). The 14 free-energy barriers to a layer's decomposition on metals were 51% off, mostly too high, which misses, and is no better than guessing one value for all (rev-vdW-DF2 was 50% off, and misses). The worst was four times too high, in a perfect layer that left its fragments no free site, and 3 more layers gave no value. The 10 chances that a precursor reacts at a collision were 4.2 decades off, too high in 8, which misses, and is no better than guessing one value for all (rev-vdW-DF2 was 4.0 decades off, too high in 8, and misses). About half of those references are our estimates from the dose that saturates a face, whereas the calculation is for its best site. The 12 chances that H₂ or CH₄ reacts at a collision with a metal were 1.6 decades off, too high in 12, which passes (rev-vdW-DF2 was 1.0 decades off, too high in 10, and passes). The 43 full layers' densities were 27% off, which misses. On metals the outcome was right for 42 of 43 molecules that react on heating, and 18 of 27 that leave whole, which misses. Another 5 of its slowest cases hadn't ended. No rate was checked for a precursor of Mo, Ru or Hf, on a native oxide, or for any precursor on a layer.", "In r²SCAN+rVV10, 39 bound states moved by 0.02 eV on average (1% of the binding), and by 0.2 eV at most. The tops of 34 fastest reactions moved by 0.11 eV (11% of the barrier): four were lower by 0.1 to 0.5 eV, and three were higher, the worst by 0.8 and 1.2 eV. Once a slower reaction's top fell by 0.5 eV, which made it the fastest. Both searches share their potentials and their rules for sites, so they can miss the same path.", "Outside the rates, energies are electronic ones, extrapolated to no smearing, with no zero-point, thermal or entropy terms and no spin–orbit coupling. They hold for this slab and coverage, and the slab's size wasn't varied for this case.", "The face is one ideal slab, without steps, defects or impurities other than any that its description names, and it carries one such molecule in each cell.", "These are calculated steps on ideal slabs, and no forecast of whether or where a film grows, even where the methods agree. A rule that we built on such steps called 22 of 50 published cases of selective deposition rightly (44%), where always saying “no selectivity” gets 25.", "The SiOCH slab may not be in its lowest form. "], "doubts": ["This is one patch of 1.5 nm² of one glass, whose sites differ from each other and from other patches'. It has strained small rings, and hollows about 5 Å deep. Its methyls are all on top, where a real low-k film also has them inside, and often pores."], "binding": {"value": {"quantity": "adsorption energy, which is negative where it binds. With its sign turned it's the barrier to desorption, if none lies in the way of adsorption", "eV": {"r²SCAN+rVV10": -0.64, "HSE06-D3(BJ)": -0.81, "optB88-vdW": -0.89, "rev-vdW-DF2": -0.63, "ωB97M-V": -0.71}, "agreement": "The slab's 5 methods with dispersion agree on the sign, and span 0.26 eV, or 41% of r²SCAN+rVV10's value."}, "relaxed_poses_above_the_lowest_in_r²SCAN+rVV10_eV": "0.00, 0.00, 0.00, 0.01, 0.02, 0.03. These are the relaxations' own energies, before any search for a lower magnetic state.", "held_by": "1 hydrogen bond between its Cl and the face's H", "shortest_distances_Å": {"its Cl to the face's H": 2.34}, "states": {"the surface alone": {"bonded_neighbours_Å": {"Si67": "O76 1.60, O59 1.62, O73 1.63, O61 1.63", "H107": "O106 0.96"}, "bader_charges_e": {"Si67": 3.36, "H107": 0.61}, "gap_eV": {"r²SCAN+rVV10": 6.29, "HSE06-D3(BJ)": 7.33}, "band_edges_from_the_vacuum_eV": {"r²SCAN+rVV10": {"highest_filled": -7.73, "lowest_empty": -1.43}, "HSE06-D3(BJ)": {"highest_filled": -8.57, "lowest_empty": -1.24}}, "dipole_e_Å": -0.13}, "the free molecule": {"bonded_neighbours_Å": {"H119": "C113 1.10", "Cl121": "Si110 2.04", "Cl122": "Si110 2.04"}, "bader_charges_e": {"H119": 0.02, "Cl121": -0.78, "Cl122": -0.78}, "homo_lumo_gap_eV": {"r²SCAN+rVV10": 7.27, "HSE06-D3(BJ)": 7.79}}, "the bound molecule": {"bonded_neighbours_Å": {"Si67": "O76 1.60, O59 1.62, O73 1.63, O61 1.63", "H107": "O106 0.96", "H119": "C113 1.10", "Cl121": "Si110 2.04", "Cl122": "Si110 2.06"}, "bader_charges_e": {"Si67": 3.36, "H107": 0.62, "H119": 0.03, "Cl121": -0.77, "Cl122": -0.77, "sum over the atoms from the gas": 0.02}, "gap_eV": {"r²SCAN+rVV10": 6.26, "HSE06-D3(BJ)": 7.09}, "dipole_e_Å": -0.35}}, "vibrations": {"method": "r²SCAN+rVV10, harmonic, with imaginary wavenumbers written as negative", "moving_atoms": "C3H7Cl3Si", "zero_point_energy_less_the_reactants_eV": 0.01, "wavenumbers_per_cm": [3103, 3088, 3075, 3055, 3020, 3017, 3010, 1494, 1482, 1479, 1423, 1393, 1361, 1334, 1233, 1222, 1077, 1044, 1017, 905, 807, 764, 697, 571, 566, 474, 331, 287, 255, 227, 206, 170, 165, 107, 98, 76, 58, 52, 36, 29, 21, 11]}, "positions_Å": "O59 16.22 -2.79 12.87; O61 14.97 -0.43 13.25; Si67 15.59 -1.77 13.95; O73 14.51 -2.55 14.87; O76 16.75 -1.31 14.95; O106 11.20 0.92 15.82; H107 11.53 0.17 16.32; Si110 14.36 0.37 17.86; C111 15.72 3.27 15.15; C112 15.57 2.52 16.46; C113 14.57 1.36 16.32; H114 14.76 3.65 14.80; H115 16.12 2.62 14.37; H116 16.40 4.12 15.25; H117 16.54 2.12 16.78; H118 15.23 3.20 17.25; H119 14.90 0.68 15.54; H120 13.58 1.73 16.03; Cl121 13.66 1.53 19.39; Cl122 13.00 -1.16 17.58; Cl123 16.11 -0.49 18.45"}, "reactions": [{"sort": "exchange of its Cl with the face's O–H", "equation": "O–H* + Si(nPr)Cl₃ → O–Si(nPr)Cl₂* + HCl", "reacting_bonds": {"where_the_path's_search_began": "at an OH bonded to one Si, with that group's own hydrogen", "bonds_to_form": ["H107–Cl122", "Si110–O106"], "bonds_to_break": ["O106–H107", "Si110–Cl122"]}, "outcome": "One saddle was found on the path.", "values": [{"quantity": "barrier, from the bound molecule to the highest saddle", "eV": {"r²SCAN+rVV10": 1.07, "HSE06-D3(BJ)": 1.13, "optB88-vdW": 1.16, "rev-vdW-DF2": 1.08, "ωB97M-V": 1.09}, "agreement": "The slab's 5 methods with dispersion span 0.09 eV, or 8% of r²SCAN+rVV10's value."}, {"quantity": "energy of the highest saddle, from the reactants apart", "eV": {"r²SCAN+rVV10": 0.43, "HSE06-D3(BJ)": 0.33, "optB88-vdW": 0.27, "rev-vdW-DF2": 0.45, "ωB97M-V": 0.39}, "agreement": "The slab's 5 methods with dispersion agree on the sign, and span 0.18 eV, or 42% of r²SCAN+rVV10's value."}, {"quantity": "reaction energy with all the products on the surface, from the reactants apart", "eV": {"r²SCAN+rVV10": -0.88, "HSE06-D3(BJ)": -0.99, "optB88-vdW": -1.09, "rev-vdW-DF2": -0.8, "ωB97M-V": -0.97}, "agreement": "The slab's 5 methods with dispersion agree on the sign, and span 0.29 eV, or 33% of r²SCAN+rVV10's value."}, {"quantity": "reaction energy with the by-product in the gas, from the reactants apart", "eV": {"r²SCAN+rVV10": -0.58, "HSE06-D3(BJ)": -0.67, "optB88-vdW": -0.72, "rev-vdW-DF2": -0.53, "ωB97M-V": -0.66}, "agreement": "The slab's 5 methods with dispersion agree on the sign, and span 0.19 eV, or 33% of r²SCAN+rVV10's value."}, {"quantity": "desorption energy of the by-product, which includes the surface's relaxation afterwards, with no barrier searched for", "eV": {"r²SCAN+rVV10": 0.3, "HSE06-D3(BJ)": 0.32, "optB88-vdW": 0.37, "rev-vdW-DF2": 0.28, "ωB97M-V": 0.31}, "agreement": "The slab's 5 methods with dispersion agree on the sign, and span 0.09 eV, or 30% of r²SCAN+rVV10's value."}], "states": [{"state": "the path's start", "is": "a minimum", "energy_eV": -0.46, "lengths_Å": {"H107–Cl122": 2.4, "Si110–O106": 3.88, "O106–H107": 0.96, "Si110–Cl122": 2.06}, "bonded_neighbours_Å": {"O106": "H107 0.96, Si71 1.61", "H107": "O106 0.96", "Si110": "C113 1.84, Cl123 2.04, Cl121 2.04, Cl122 2.06", "Cl122": "Si110 2.06"}, "bader_charges_e": {"O106": -1.45, "H107": 0.61, "Si110": 2.97, "Cl122": -0.77, "sum over the atoms from the gas": 0.02}, "gap_eV": {"r²SCAN+rVV10": 6.31, "HSE06-D3(BJ)": 7.3}, "dipole_e_Å": -0.01}, {"state": "the saddle", "is": "a saddle", "energy_eV": 0.43, "lengths_Å": {"H107–Cl122": 2.16, "Si110–O106": 1.92, "O106–H107": 0.98, "Si110–Cl122": 2.23}, "angles_deg": {"O106–H107–Cl122": 109, "Si110–Cl122–H107": 66, "H107–O106–Si110": 105, "Cl122–Si110–O106": 79}, "imaginary_wavenumber_per_cm": 26, "bonded_neighbours_Å": {"O106": "H107 0.98, Si71 1.69, Si110 1.92", "H107": "O106 0.98", "Si110": "C113 1.87, O106 1.92, Cl121 2.06, Cl123 2.17, Cl122 2.23", "Cl122": "Si110 2.23"}, "bader_charges_e": {"O106": -1.52, "H107": 0.64, "Si110": 2.96, "Cl122": -0.76}, "gap_eV": {"r²SCAN+rVV10": 5.24, "HSE06-D3(BJ)": 6.03}, "dipole_e_Å": -0.53}, {"state": "the path's end", "is": "a minimum", "energy_eV": -0.88, "lengths_Å": {"H107–Cl122": 1.29, "Si110–O106": 1.63, "O106–H107": 2.07, "Si110–Cl122": 4.04}, "bonded_neighbours_Å": {"O106": "Si71 1.63, Si110 1.63", "H107": "Cl122 1.29", "Si110": "O106 1.63, C113 1.84, Cl121 2.05, Cl123 2.05", "Cl122": "H107 1.29"}, "bader_charges_e": {"O106": -1.68, "H107": 0.33, "Si110": 3.07, "Cl122": -0.33}, "gap_eV": {"r²SCAN+rVV10": 6.26, "HSE06-D3(BJ)": 7.12}, "dipole_e_Å": -0.16}, {"state": "the surface after the step", "is": "a minimum", "lengths_Å": {"Si110–O106": 1.62}, "bonded_neighbours_Å": {"O106": "Si110 1.62, Si71 1.62", "Si110": "O106 1.62, C113 1.84, Cl121 2.05, Cl123 2.05"}, "bader_charges_e": {"O106": -1.68, "Si110": 3.08}, "gap_eV": {"r²SCAN+rVV10": 6.22, "HSE06-D3(BJ)": 7.06}, "band_edges_from_the_vacuum_eV": {"r²SCAN+rVV10": {"highest_filled": -7.69, "lowest_empty": -1.47}, "HSE06-D3(BJ)": {"highest_filled": -8.32, "lowest_empty": -1.26}}, "dipole_e_Å": -0.18}, {"state": "the leaving gas", "is": "a molecule of HCl", "lengths_Å": {"H107–Cl122": 1.28}, "bonded_neighbours_Å": {"H107": "Cl122 1.28", "Cl122": "H107 1.28"}, "bader_charges_e": {"H107": 0.29, "Cl122": -0.29}, "homo_lumo_gap_eV": {"r²SCAN+rVV10": 7.77, "HSE06-D3(BJ)": 8.29}}], "vibrations_at_its_top": {"method": "r²SCAN+rVV10, harmonic, with imaginary wavenumbers written as negative", "moving_atoms": "C3H8Cl3OSi", "zero_point_energy_less_the_reactants_eV": 0.04, "wavenumbers_per_cm": [3511, 3089, 3087, 3070, 3048, 3018, 3010, 3005, 1499, 1491, 1487, 1433, 1396, 1361, 1336, 1237, 1210, 1139, 1073, 1044, 1018, 903, 831, 735, 727, 683, 568, 519, 490, 415, 376, 312, 295, 291, 256, 253, 216, 175, 124, 115, 110, 105, 79, 64, 32, 23, 22, -33]}, "positions_Å": {"the saddle": "Si71 10.29 0.68 14.44; O106 11.41 1.02 15.66; H107 12.13 1.64 15.41; Si110 11.82 0.50 17.47; C111 14.15 -2.59 19.20; C112 13.48 -1.74 18.13; C113 12.69 -0.58 18.73; H114 13.41 -3.02 19.88; H115 14.84 -2.00 19.79; H116 14.71 -3.42 18.75; H117 14.24 -1.36 17.44; H118 12.81 -2.37 17.53; H119 13.36 0.08 19.30; H120 11.92 -0.95 19.40; Cl121 10.79 2.02 18.41; Cl122 13.71 1.50 16.87; Cl123 10.28 -0.97 17.05", "the surface after the step": "Si71 10.30 0.72 14.49; O106 11.23 0.90 15.80; Si110 11.20 0.68 17.40; C111 15.07 -0.85 17.93; C112 13.68 -0.64 17.34; C113 12.90 0.46 18.06; H114 15.01 -1.12 18.98; H115 15.67 0.06 17.85; H116 15.60 -1.64 17.40; H117 13.77 -0.38 16.28; H118 13.12 -1.58 17.37; H119 13.42 1.42 17.98; H120 12.82 0.24 19.13; Cl121 10.29 2.29 18.29; Cl123 10.04 -0.97 17.78"}}], "rates": {"about": "Rates are by transition-state theory, from each named method's energies on r²SCAN+rVV10's structures, with a value for each temperature. The spread is the range of the methods' logarithms. rev-vdW-DF2 and optB88-vdW are close kin, so their agreement shows little. Gases are ideal, with their translation, rigid rotation, symmetry number and spin. Calculated vibrations are r²SCAN+rVV10's harmonic ones, of the whole molecule and of the surface's light atoms that it engages. A small imaginary one counts as real, and any under 50 cm⁻¹ is raised to that. Every site is taken to cover 0.2 nm², to match the calculated one, to ignore its neighbours and to trap each molecule that strikes it while it's empty. Desorption follows from that by detailed balance. “At once” marks a constant over kT/h, about 10¹³ s⁻¹, where this theory fails and no spread is given. A reaction's rate is how fast an unreacted site is converted for good, if that were its only reaction. A product can fall back until its by-product leaves, or until a further step uses it up, which is assumed to take a second. Only the time that a site spends unreacted is counted, so a rate can exceed that step's. The rate includes the wait for a molecule, so it can't exceed the collisions, and methods that all reach that limit may still differ on the barrier. Tunnelling, other conformers and a weakly bound molecule's free gliding are left out, so the spread isn't the whole error. These are single steps on an ideal face, and not rates of growth.", "celsius": [150, 250, 350, 450], "gas_pressure_Pa": 10, "log10_collisions_with_a_site_per_second": [4.3, 4.2, 4.2, 4.2], "the_whole_molecule": {"vibrations": "calculated", "entropy_of_adsorption_J_per_mol_K_at_250_C_and_1_bar": -179, "desorption": {"log10_prefactor_per_second_at_250_C": 17.4, "arrhenius_activation_energy_eV_at_250_C": {"r²SCAN+rVV10": 0.53, "rev-vdW-DF2": 0.52, "optB88-vdW": 0.78, "HSE06-D3(BJ)": 0.7, "ωB97M-V": 0.6}, "log10_rate_constant_per_second": {"r²SCAN+rVV10": [11.1, 12.3, 13.1, "at once"], "rev-vdW-DF2": [11.2, 12.4, "at once", "at once"], "optB88-vdW": [8.1, 9.9, 11.0, 11.9], "HSE06-D3(BJ)": [9.1, 10.7, 11.7, 12.5], "ωB97M-V": [10.3, 11.6, 12.5, 13.2], "spread": [3.1, 2.5, null, null]}}, "log10_share_of_sites_taken_if_it_did_not_react": {"r²SCAN+rVV10": [-6.8, -8.0, -8.9, -9.5], "rev-vdW-DF2": [-6.9, -8.2, -9.0, -9.6], "optB88-vdW": [-3.8, -5.6, -6.9, -7.7], "HSE06-D3(BJ)": [-4.8, -6.5, -7.5, -8.3], "ωB97M-V": [-6.0, -7.4, -8.3, -9.0], "spread": [3.1, 2.6, 2.1, 1.9]}}, "reactions": [{"equation": "O–H* + Si(nPr)Cl₃ → O–Si(nPr)Cl₂* + HCl", "vibrations": "calculated", "over_its_transition_state_from_the_bound_molecule": {"log10_prefactor_per_second_at_250_C": 11.0, "arrhenius_activation_energy_eV_at_250_C": {"r²SCAN+rVV10": 1.06, "rev-vdW-DF2": 1.08, "optB88-vdW": 1.15, "HSE06-D3(BJ)": 1.13, "ωB97M-V": 1.09}, "log10_rate_constant_per_second": {"r²SCAN+rVV10": [-1.6, 0.8, 2.5, 3.6], "rev-vdW-DF2": [-1.8, 0.7, 2.3, 3.5], "optB88-vdW": [-2.7, -0.1, 1.7, 3.0], "HSE06-D3(BJ)": [-2.4, 0.2, 1.9, 3.2], "ωB97M-V": [-1.9, 0.6, 2.2, 3.5], "spread": [1.1, 0.9, 0.8, 0.6]}}, "log10_reverse_rate_constant_per_second": {"r²SCAN+rVV10": [-5.3, -2.2, -0.1, 1.4], "rev-vdW-DF2": [-4.7, -1.7, 0.3, 1.8], "optB88-vdW": [-5.9, -2.7, -0.5, 1.1], "HSE06-D3(BJ)": [-5.4, -2.2, -0.1, 1.4], "ωB97M-V": [-5.8, -2.6, -0.4, 1.1], "spread": [1.2, 1.0, 0.8, 0.7]}, "desorption_of_its_by_product": {"log10_prefactor_per_second_at_250_C": 14.7, "arrhenius_activation_energy_eV_at_250_C": {"r²SCAN+rVV10": 0.21, "rev-vdW-DF2": 0.19, "optB88-vdW": 0.29, "HSE06-D3(BJ)": 0.23, "ωB97M-V": 0.22}, "log10_rate_constant_per_second": {"r²SCAN+rVV10": [12.1, 12.6, 12.9, 13.1], "rev-vdW-DF2": [12.4, 12.8, "at once", "at once"], "optB88-vdW": [11.2, 11.9, 12.3, 12.6], "HSE06-D3(BJ)": [11.9, 12.4, 12.8, 13.0], "ωB97M-V": [12.0, 12.5, 12.8, 13.1], "spread": [1.2, 0.9, null, null]}}, "log10_chance_that_a_colliding_molecule_reacts_before_it_leaves": {"r²SCAN+rVV10": [-12.7, -11.5, -10.6, -10.0], "rev-vdW-DF2": [-13.0, -11.7, -10.9, -10.2], "optB88-vdW": [-10.7, -9.9, -9.3, -8.9], "HSE06-D3(BJ)": [-11.5, -10.5, -9.8, -9.3], "ωB97M-V": [-12.2, -11.1, -10.3, -9.7], "spread": [2.3, 1.8, 1.6, 1.3]}, "log10_rate_per_site_per_second": {"r²SCAN+rVV10": [-8.4, -7.2, -6.4, -5.8], "rev-vdW-DF2": [-8.7, -7.5, -6.7, -6.0], "optB88-vdW": [-6.5, -5.7, -5.1, -4.7], "HSE06-D3(BJ)": [-7.2, -6.3, -5.6, -5.2], "ωB97M-V": [-7.9, -6.8, -6.1, -5.6], "spread": [2.2, 1.8, 1.6, 1.3]}}]}, "run_times": ["placing of the adsorbate's starts, by geometry alone: 4 s on 4 vCPUs (Intel Xeon).", "relaxations with a learned potential, and not DFT, 2 runs (123 atoms): 1 to 44 s each on one shared H100.", "anneals by molecular dynamics, and relaxations with a learned potential, and not DFT, 2 runs (121 to 123 atoms): 37 to 44 s each on one shared H100.", "search for poses with the learned potential PET-MAD-S 1.6.0 and D3 (123 atoms): 1,550 s on 16 vCPUs (AMD EPYC).", "r²SCAN+rVV10 relaxation, with the learned potential PET-MAD choosing the steps, 11 runs (109 to 123 atoms): 42 to 192 s each on 16 vCPUs (AMD EPYC, Intel Xeon).", "r²SCAN+rVV10 single point, with a search for lower electronic states, 9 runs (109 to 123 atoms): 48 to 102 s each on 16 vCPUs (AMD EPYC).", "r²SCAN+rVV10 relaxation of a molecule in the DFT code, with the learned potential PET-MAD choosing the steps, 2 runs (2 to 14 atoms): 19 to 23 s each on 8 vCPUs (AMD EPYC).", "r²SCAN+rVV10 single point of a molecule in the DFT code, with a search for lower electronic states, 2 runs (2 to 14 atoms): 21 to 26 s each on 8 vCPUs (AMD EPYC).", "search for the step's paths with the learned potential PET-MAD and D3(BJ) (123 atoms): 4,955 s on 16 vCPUs (AMD EPYC).", "first guesses at the step's saddles with the learned potential PET-MAD and D3(BJ) (123 atoms): 721 s on 16 vCPUs (AMD EPYC).", "searches for saddles and their ends with a learned potential, and not DFT, 3 runs (123 atoms): 29 to 249 s each on one shared H100.", "turning groups about their bonds, with no energies: 2 s on 4 vCPUs (AMD EPYC).", "checks of the proposed structures with the learned potential PET-MAD and D3(BJ) (123 atoms): 791 s on 8 vCPUs (AMD EPYC).", "r²SCAN+rVV10 search for saddles and their ends in the DFT code, with the learned potential PET-MAD choosing the steps (123 atoms): 4,709 s on 16 vCPUs (AMD EPYC).", "rev-vdW-DF2 single point of a molecule in the DFT code, with a search for lower electronic states, 2 runs (2 to 14 atoms): 16 to 30 s each on 8 vCPUs (AMD EPYC, Intel Xeon).", "optB88-vdW single point of a molecule in the DFT code, with a search for lower electronic states, 2 runs (2 to 14 atoms): 16 to 40 s each on 8 vCPUs (AMD EPYC).", "HSE06-D3(BJ) single point of a molecule in the DFT code, with a search for lower electronic states, 2 runs (2 to 14 atoms): 15 to 59 s each on 8 vCPUs (AMD EPYC).", "ωB97M-V single point of a molecule in the DFT code, with a search for lower electronic states, 2 runs (2 to 14 atoms): 40 to 204 s each on 8 vCPUs (AMD EPYC).", "rev-vdW-DF2 single point, with a search for lower electronic states, 2 runs (109 to 123 atoms): 34 to 67 s each on 16 vCPUs (AMD EPYC).", "optB88-vdW single point, with a search for lower electronic states, 2 runs (109 to 123 atoms): 43 to 77 s each on 16 vCPUs (AMD EPYC).", "HSE06-D3(BJ) single point, with a search for lower electronic states, 2 runs (109 to 123 atoms): 16 to 20 s each on one H200.", "ωB97M-V single point, with a search for lower electronic states, 2 runs (109 to 123 atoms): 32 to 40 s each on one H200.", "rev-vdW-DF2 single points on 4 structures in the DFT code, with a search for lower electronic states (123 atoms): 242 s on 16 vCPUs (AMD EPYC).", "optB88-vdW single points on 4 structures in the DFT code, with a search for lower electronic states (123 atoms): 253 s on 16 vCPUs (AMD EPYC).", "HSE06-D3(BJ) single points on 4 structures in the DFT code, with a search for lower electronic states (123 atoms): 64 s on one H200.", "ωB97M-V single points on 4 structures in the DFT code, with a search for lower electronic states (123 atoms): 113 s on one H200.", "r²SCAN+rVV10 force constants by finite differences in the DFT code, 7 runs (109 to 123 atoms): 140 to 1,199 s each on 16 vCPUs (AMD EPYC, Intel Xeon).", "r²SCAN+rVV10 force constants by finite differences in the DFT code, 2 runs (2 to 14 atoms): 47 to 630 s each on 8 vCPUs (AMD EPYC)."]}